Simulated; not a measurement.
{"material": "amorphous SiO₂/largely crystalline HfO₂ with an oxide layer of 75% Zr and 25% Ti", "family": "dipole layers between amorphous silica and largely crystalline hafnia", "design": {"dopant": "Zr", "codopant": "Ti", "share": 25}, "added_cations_1e14_per_cm2": {"Ti": 1.81, "Zr": 5.44}, "method": "Learned potentials made this structure. NEP89 quenched the two films, and PET-MAD relaxed them, and then, with every mass set to 25 u, melted the middle of the stack at 5000 K, held it at 3200 K for 4.5 ps, cooled it to 1400 K in 9 ps and then to 100 K, and relaxed it. r²SCAN at 500 eV (PAW, Γ point, dipole correction) then relaxed it for up to 12 steps, towards 0.12 eV/Å. Atoms tagged 0 stayed where the potentials put them, and those tagged 2 moved as one body. The undoped stacks' and crystalline oxides' values were calculated beforehand in the DFT code, with the same PAW files. A threshold shift is the vacuum step of a blank, which is the same stack with a layer of HfO₂, less this stack's.", "check_against_measurements": "This method missed its check: for six elements, differences between mean shifts were 0.32 V off, where 0.25 was allowed and predicting no change gives 0.44. That supports a large change's direction, and not its size. The other quantities are unchecked. Measured with Ti alone, in other stacks: about +0.25 V for 1 nm of its oxide (Maeng et al., Applied Physics Letters 96, 082905, 2010). No measured shift was compared for Zr.", "limits": "There is no silicon channel, gate metal or fixed charge, and the layer was put at the interface by hand. The potentials have no explicit long-range electrostatics. PET-MAD's energies favour large dipoles more than r²SCAN's do, so it probably exaggerates differences between layers. The slab's free faces can set its gap. The melt's height is fixed by an assumed volume for each oxide, which the added thickness mostly repeats.", "note": "This is one small glass. Its step scatters from glass to glass by 0.6 to 1.2 V, depending on the layer, so only the mean of many is a prediction. A state's shares are as the DFT code divides it among the atoms, and another division would give other shares.", "zero_of_the_shifts": "The blank only adds HfO₂ to HfO₂, which should shift nothing, yet its vacuum step lies 0.26 ± 0.05 V from that of the stack with no layer, for an unknown cause. So the zero of these shifts is unsure by about that much, and those from the blank were mostly more negative than the measured ones. This layer's mean shift is negative from the blank and positive from the stack with no layer, so the calculation doesn't show which way it moves a threshold.", "threshold_shift_of_all_cells_V": {"mean": -0.047, "standard_error": 0.061, "cells": 127, "mean_from_the_stack_with_no_layer": 0.218}, "r2SCAN": {"vacuum_step_hafnia_less_silica_eV": -0.404, "slab_gap_eV": 2.381, "highest_filled_state_shares": {"O": 0.95, "Si": 0.0, "Hf": 0.05, "Zr": 0.0, "Ti": 0.0}, "lowest_empty_state_shares": {"O": 0.19, "Si": 0.0, "Hf": 0.04, "Zr": 0.0, "Ti": 0.76}, "threshold_shift_V": -1.241, "largest_force_left_eV_per_angstrom": 0.097, "dopants": {"Ti": {"effective_coordination_number": 3.71, "oxygen_bond_angstrom": 1.841, "share_of_its_oxygens_on_Si": 0.25, "share_of_its_oxygens_on_Hf": 0.38}, "Zr": {"effective_coordination_number": 5.27, "oxygen_bond_angstrom": 2.081, "share_of_its_oxygens_on_Si": 0.29, "share_of_its_oxygens_on_Hf": 0.54}}, "Si_O_Si_bridges": 42, "oxygens_on_one_Si": 12, "O_O_bonds": 0}, "structure_from_the_learned_potentials": {"cell_angstrom": [10.5, 10.5, 29.0], "elements": "O O O O O O Si Si Si O O O Si O Si Si Si Si O O O O O Si O O O Si O O Si O O O Si O O O Si O O Si O O O O O Si Si O Si O O O O O Si O O Si O Si O Si Si Si O O Si O O O O Hf Hf O Hf Hf O O Hf O O O Hf O O O O O O O Hf O Hf O O O O O Hf Hf O O O Hf Hf Hf O Hf O Hf O O O Hf O Hf O O O O O Hf O O O O O Hf O O Hf O Hf O O O Hf O O Hf Hf O O O O Zr Zr O O O Ti Zr O O O O O Zr O O O Zr O O Ti Zr", "tags": "110011000000110100011000011101011011011011000001000010111000010101010111122221121222212121222121212221222112111121121212212111122212111111112212111111111111111111111111", "positions_angstrom": [[7.407, 6.929, 13.139], [4.57, 5.063, 13.066], [2.245, 6.961, 5.862], [9.739, 0.756, 5.075], [10.144, 1.51, 10.152], [6.027, 10.158, 10.451], [4.377, 3.445, 6.643], [8.325, 4.834, 6.424], [2.793, 5.748, 6.79], [3.972, 4.904, 6.011], [1.731, 2.239, 8.713], [9.006, 8.667, 5.403], [3.47, 1.123, 11.128], [3.509, 10.183, 11.952], [6.05, 4.673, 8.651], [7.41, 0.057, 11.141], [5.438, 9.182, 6.479], [8.047, 7.608, 6.2], [8.058, 1.578, 6.846], [1.94, 1.622, 11.202], [3.656, 7.721, 10.545], [2.16, 9.079, 7.612], [0.265, 2.458, 6.652], [9.608, 6.411, 8.434], [4.755, 3.789, 8.203], [6.95, 3.862, 9.746], [4.556, 8.004, 13.04], [10.118, 10.429, 10.585], [3.973, 8.956, 5.804], [8.971, 3.978, 11.512], [6.451, 1.424, 6.724], [7.522, 1.679, 11.19], [3.519, 5.067, 10.618], [10.213, 9.863, 7.282], [10.192, 4.938, 10.99], [0.788, 3.952, 10.377], [1.187, 9.284, 5.205], [5.54, 6.06, 9.331], [1.914, 1.61, 15.634], [9.506, 5.06, 7.536], [9.523, 5.993, 9.972], [3.726, 4.11, 11.949], [5.422, 9.258, 8.123], [1.712, 4.614, 7.262], [3.032, 2.526, 6.529], [6.487, 8.022, 6.073], [5.645, 2.652, 6.012], [3.956, 6.364, 9.654], [9.346, 2.083, 5.986], [3.34, 6.514, 8.103], [2.411, 8.58, 6.077], [6.914, 4.845, 7.27], [7.49, 9.871, 12.579], [8.411, 7.38, 7.809], [0.65, 9.534, 9.722], [8.611, 9.971, 10.229], [1.006, 2.361, 10.128], [0.404, 7.352, 8.206], [8.251, 6.157, 5.486], [1.647, 2.975, 7.284], [6.047, 0.08, 5.92], [3.434, 8.526, 11.99], [5.942, 1.275, 8.257], [7.463, 3.274, 11.157], [10.173, 9.781, 5.661], [5.276, 0.061, 9.086], [8.738, 3.546, 5.502], [3.869, 0.657, 9.621], [0.667, 8.96, 8.226], [6.806, 3.894, 12.471], [1.931, 8.118, 12.615], [4.252, 2.557, 11.551], [7.033, 3.398, 18.758], [2.048, 4.477, 22.392], [9.045, 4.471, 22.399], [0.296, 0.335, 22.101], [0.301, 7.06, 23.494], [7.239, 9.344, 19.614], [5.411, 9.412, 20.293], [7.299, 5.586, 22.114], [9.274, 0.678, 16.963], [7.299, 0.337, 22.108], [5.55, 5.916, 23.925], [0.28, 3.057, 21.91], [3.797, 1.807, 23.494], [9.071, 9.685, 20.322], [2.046, 0.667, 23.911], [1.386, 1.05, 14.234], [5.545, 3.105, 23.878], [2.003, 9.689, 20.286], [2.056, 8.36, 23.857], [3.815, 8.309, 21.905], [0.292, 1.808, 23.493], [6.371, 10.28, 15.025], [3.806, 7.062, 23.493], [8.965, 4.443, 20.165], [9.052, 8.358, 23.871], [4.214, 8.711, 16.876], [2.052, 5.92, 23.917], [2.039, 3.107, 23.86], [5.551, 9.722, 22.389], [0.383, 5.24, 19.213], [9.048, 0.662, 23.918], [3.8, 0.337, 22.099], [5.556, 8.358, 23.868], [7.223, 5.401, 19.499], [5.048, 0.05, 16.43], [5.551, 4.471, 22.401], [2.079, 5.741, 17.964], [3.61, 9.066, 19.292], [1.728, 6.016, 14.982], [5.198, 1.96, 18.948], [5.542, 0.662, 23.916], [9.725, 4.64, 14.502], [4.113, 0.376, 18.523], [7.295, 1.808, 23.5], [4.325, 7.103, 18.806], [9.047, 9.721, 22.391], [9.312, 1.763, 18.761], [9.054, 5.915, 23.922], [3.805, 3.058, 21.912], [1.903, 8.454, 18.176], [3.803, 5.584, 22.109], [8.186, 5.098, 13.352], [4.252, 6.329, 15.681], [6.906, 1.062, 19.71], [9.762, 9.572, 17.896], [9.038, 3.105, 23.876], [7.293, 3.055, 21.915], [2.049, 9.726, 22.385], [10.23, 6.999, 19.444], [0.297, 5.583, 22.108], [3.636, 5.209, 19.306], [0.541, 1.503, 16.61], [0.275, 8.867, 19.507], [4.15, 3.542, 18.448], [6.953, 4.95, 14.886], [5.513, 4.958, 20.294], [10.216, 3.6, 16.028], [7.198, 7.373, 19.033], [0.295, 8.308, 21.908], [7.303, 7.062, 23.5], [5.882, 7.469, 17.333], [7.305, 8.306, 21.91], [8.46, 2.596, 16.188], [9.899, 7.894, 13.947], [3.311, 0.962, 15.981], [0.542, 9.79, 13.955], [3.24, 4.526, 14.773], [0.095, 5.798, 12.282], [9.296, 10.224, 15.091], [6.447, 5.473, 17.56], [8.155, 2.434, 19.855], [2.52, 7.409, 16.541], [6.656, 7.686, 15.493], [1.642, 8.608, 15.228], [4.771, 3.564, 15.56], [1.83, 3.264, 15.66], [5.942, 1.733, 17.14], [7.764, 9.036, 14.29], [9.968, 4.7, 17.559], [2.479, 3.922, 12.965], [10.424, 10.213, 12.137], [6.514, 3.706, 16.437], [2.006, 4.621, 20.271], [6.568, 9.462, 17.691], [0.841, 6.9, 13.596], [5.566, 6.612, 14.031]]}, "structure_after_r2SCAN": {"cell_angstrom": [10.5, 10.5, 29.0], "elements": "O O O O O O Si Si Si O O O Si O Si Si Si Si O O O O O Si O O O Si O O Si O O O Si O O O Si O O Si O O O O O Si Si O Si O O O O O Si O O Si O Si O Si Si Si O O Si O O O O Hf Hf O Hf Hf O O Hf O O O Hf O O O O O O O Hf O Hf O O O O O Hf Hf O O O Hf Hf Hf O Hf O Hf O O O Hf O Hf O O O O O Hf O O O O O Hf O O Hf O Hf O O O Hf O O Hf Hf O O O O Zr Zr O O O Ti Zr O O O O O Zr O O O Zr O O Ti Zr", "tags": "110011000000110100011000011101011011011011000001000010111000010101010111122221121222212121222121212221222112111121121212212111122212111111112212111111111111111111111111", "positions_angstrom": [[7.151, 6.964, 13.142], [4.38, 5.003, 13.044], [2.245, 6.961, 5.862], [9.739, 0.756, 5.075], [10.064, 1.51, 10.043], [5.922, 10.225, 10.466], [4.377, 3.445, 6.643], [8.325, 4.834, 6.424], [2.793, 5.748, 6.79], [3.972, 4.904, 6.011], [1.731, 2.239, 8.713], [9.006, 8.667, 5.403], [3.373, 1.066, 11.068], [3.417, 10.136, 11.889], [6.05, 4.673, 8.651], [7.33, 0.084, 11.124], [5.438, 9.182, 6.479], [8.047, 7.608, 6.2], [8.058, 1.578, 6.846], [1.836, 1.549, 11.16], [3.583, 7.668, 10.544], [2.16, 9.079, 7.612], [0.265, 2.458, 6.652], [9.608, 6.411, 8.434], [4.755, 3.789, 8.203], [6.987, 3.831, 9.677], [4.36, 7.968, 13.068], [10.003, 10.441, 10.512], [3.973, 8.956, 5.804], [8.903, 4.002, 11.534], [6.451, 1.424, 6.724], [7.484, 1.702, 11.238], [3.438, 5.006, 10.576], [10.213, 9.863, 7.282], [10.15, 4.925, 11.008], [0.708, 3.92, 10.356], [1.187, 9.284, 5.205], [5.514, 6.024, 9.38], [1.632, 1.54, 15.588], [9.506, 5.06, 7.536], [9.509, 5.99, 9.972], [3.601, 4.037, 11.909], [5.422, 9.258, 8.123], [1.712, 4.614, 7.262], [3.032, 2.526, 6.529], [6.487, 8.022, 6.073], [5.645, 2.652, 6.012], [3.915, 6.321, 9.663], [9.346, 2.083, 5.986], [3.34, 6.514, 8.103], [2.411, 8.58, 6.077], [6.914, 4.845, 7.27], [7.408, 9.869, 12.54], [8.411, 7.38, 7.809], [0.583, 9.533, 9.717], [8.49, 10.007, 10.148], [0.938, 2.338, 10.094], [0.404, 7.352, 8.206], [8.251, 6.157, 5.486], [1.647, 2.975, 7.284], [6.047, 0.08, 5.92], [3.292, 8.491, 11.969], [5.942, 1.275, 8.257], [7.422, 3.292, 11.129], [10.173, 9.781, 5.661], [5.225, 0.073, 9.065], [8.738, 3.546, 5.502], [3.783, 0.629, 9.548], [0.667, 8.96, 8.226], [6.659, 3.981, 12.347], [1.772, 8.115, 12.532], [4.15, 2.495, 11.503], [6.75, 3.376, 18.684], [1.739, 4.545, 22.328], [8.736, 4.539, 22.334], [-0.012, 0.404, 22.036], [-0.007, 7.129, 23.429], [6.948, 9.302, 19.592], [5.119, 9.468, 20.244], [6.99, 5.654, 22.049], [8.949, 0.635, 16.88], [6.99, 0.405, 22.043], [5.242, 5.985, 23.86], [-0.028, 3.125, 21.845], [3.489, 1.876, 23.429], [8.781, 9.715, 20.252], [1.738, 0.736, 23.846], [1.135, 0.985, 14.173], [5.236, 3.173, 23.813], [1.694, 9.73, 20.221], [1.748, 8.429, 23.792], [3.506, 8.378, 21.84], [-0.016, 1.877, 23.428], [6.095, 10.198, 14.956], [3.497, 7.131, 23.428], [8.679, 4.459, 20.089], [8.743, 8.426, 23.806], [3.952, 8.65, 16.748], [1.743, 5.989, 23.852], [1.731, 3.175, 23.795], [5.243, 9.79, 22.324], [0.074, 5.223, 19.152], [8.739, 0.731, 23.854], [3.492, 0.405, 22.034], [5.247, 8.427, 23.804], [6.919, 5.371, 19.438], [4.777, -0.01, 16.368], [5.242, 4.54, 22.336], [1.801, 5.722, 17.885], [3.311, 9.062, 19.303], [1.502, 5.926, 14.958], [4.91, 1.92, 18.87], [5.234, 0.73, 23.851], [9.497, 4.589, 14.443], [3.826, 0.331, 18.447], [6.987, 1.877, 23.436], [4.018, 7.098, 18.755], [8.738, 9.79, 22.326], [9.034, 1.759, 18.668], [8.746, 5.983, 23.858], [3.497, 3.126, 21.847], [1.641, 8.445, 18.125], [3.494, 5.653, 22.044], [7.987, 5.157, 13.324], [3.991, 6.26, 15.66], [6.63, 1.062, 19.639], [9.477, 9.563, 17.83], [8.73, 3.174, 23.811], [6.985, 3.124, 21.85], [1.741, 9.794, 22.32], [9.972, 7.001, 19.345], [-0.011, 5.651, 22.043], [3.342, 5.185, 19.233], [0.239, 1.427, 16.525], [-0.015, 8.878, 19.443], [3.859, 3.507, 18.394], [6.735, 4.917, 14.821], [5.207, 4.948, 20.225], [9.964, 3.54, 15.959], [6.897, 7.343, 19.02], [-0.013, 8.376, 21.843], [6.995, 7.13, 23.435], [5.605, 7.447, 17.307], [6.996, 8.375, 21.845], [8.188, 2.561, 16.11], [9.662, 7.826, 13.827], [3.027, 0.888, 15.928], [0.237, 9.762, 13.903], [2.989, 4.441, 14.719], [0.126, 5.762, 12.277], [9.022, 10.154, 15.038], [6.177, 5.447, 17.494], [7.887, 2.408, 19.779], [2.262, 7.354, 16.516], [6.42, 7.62, 15.498], [1.353, 8.47, 15.095], [4.532, 3.519, 15.505], [1.568, 3.188, 15.603], [5.667, 1.696, 17.07], [7.486, 8.953, 14.233], [9.722, 4.638, 17.484], [2.332, 3.798, 12.895], [10.241, 10.248, 12.075], [6.281, 3.663, 16.386], [1.706, 4.664, 20.204], [6.28, 9.435, 17.659], [0.712, 6.94, 13.605], [5.317, 6.538, 14.061]]}, "run_times": ["melt and quench of 2 cells with the learned potential PET-MAD, 64 runs (168 atoms): 2,771 to 4,837 s each on 4 vCPUs (AMD EPYC, Intel Xeon).", "r²SCAN relaxation, 128 runs (168 atoms): 106 to 725 s each on 16 vCPUs (AMD EPYC, Intel Xeon).", "HSE06 single point, 4 runs (168 atoms): 511 to 561 s each on 16 vCPUs (AMD EPYC)."]}